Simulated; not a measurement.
{"material": "amorphous Ti₀.₉Sc₀.₁O₁.₉₅ on monolayer MoTe₂", "family": "amorphous insulators on monolayer channels", "design": {"channel": "MoTe2", "host": "Ti", "guest": "Sc", "share": 0.1, "nitrogen": 0}, "what": "one cell of amorphous Ti₀.₉Sc₀.₁O₁.₉₅", "formula": "Sc4Ti32O70", "method": "Quenched from the melt with the learned potential PET-MAD, which also gave the vibrations, and relaxed with its cell in r²SCAN (our DFT code). The gap with vibrations is from one snapshot, so its difference from the gap at rest is noisy. A gap is at Γ. It passes over one filled level for every 20 anions, and up to as many empty ones that are spread over fewer than ten atoms. Our DFT code is version 0.2.0, and VASP is version 6.6.1, in our patched build r10. PET-MAD gives forces in two ways, as the gradient of its energy and by a quicker direct prediction, which needn't agree with it. This cell was quenched with the gradient, and the glasses in the method's own check against measurements with the direct forces. The optical permittivity is from r²SCAN in VASP.", "check_against_measurements": {"summary": "This method failed its check, against 20 barriers for holes by photoemission on MoS₂ and WS₂ of one or more layers. A change of insulator was 1.31 eV off (root mean square), where 0.5 was allowed and predicting no change gives 1.28. The values were 1.0 eV off, and the worst, one each of TiO₂ and ZnO, 2.5 eV. Three changes of channel on silica were 0.95 eV off, against 0.57. Six conduction edges by internal photoemission were from 0.4 eV too low to 1.4 eV too high. These figures are from before hydrogen was tethered to the anions in the melt. The channel's gap, which the barrier for electrons subtracts, is unchecked, as are the density, the permittivity and the bonds.", "properties": {}}, "caveats": ["By our own rule, a cell is partly crystallised if its cations' strongest Bragg peak is over half a perfect crystal's. Glassy ones have 0.15 to 0.4 of it, and some lie between.", "The hybrid's gaps of these glasses can miss those of real films by about 2 eV either way. Silica's is 9.9 eV against a measured 8.9 (Afanas'ev and Stesmans, 2000)."], "quench_ps": 14.4, "partly_crystallised": false, "density_g_cm3": 3.262, "optical_permittivity_zz": 4.425, "gap_ev": {"r2scan": 3.345, "hse06": 4.538, "dielectric_dependent_pbe0": 5.072, "dielectric_dependent_pbe0_with_vibrations": 4.776}, "cations": {"Sc": {"anions_around": 5.5, "median_bond_angstrom": 2.075}, "Ti": {"anions_around": 5.219, "median_bond_angstrom": 1.911}}, "largest_force_left_ev_angstrom": 0.04, "structure_from_learned_potential": {"lattice_angstrom": [[11.239, 0.0, 0.0], [0.0, 11.239, 0.0], [0.0, 0.0, 11.239]], "sites_fractional": [["O", 0.9495, 0.8589, 0.3465], ["Sc", 0.7264, 0.9373, 0.8611], ["Ti", 0.9531, 0.0331, 0.3268], ["Ti", 0.9705, 0.8061, 0.6844], ["Ti", 0.8847, 0.0911, 0.6554], ["Ti", 0.6491, 0.4743, 0.7158], ["O", 0.635, 0.845, 0.7307], ["O", 0.5005, 0.1851, 0.1396], ["O", 0.36, 0.6903, 0.5298], ["O", 0.4124, 0.9619, 0.6643], ["O", 0.3132, 0.2391, 0.0469], ["O", 0.3264, 0.4486, 0.7628], ["O", 0.6413, 0.8781, 0.5056], ["Ti", 0.2471, 0.9596, 0.2857], ["O", 0.1874, 0.6024, 0.8521], ["Ti", 0.8562, 0.377, 0.5297], ["Sc", 0.7455, 0.6378, 0.5273], ["Ti", 0.37, 0.3578, 0.6361], ["Sc", 0.733, 0.4424, 0.0622], ["Ti", 0.4287, 0.2349, 0.2837], ["O", 0.9722, 0.9693, 0.1469], ["O", 0.8767, 0.9283, 0.734], ["O", 0.3407, 0.3708, 0.2474], ["O", 0.8798, 0.0187, 0.4925], ["O", 0.383, 0.9259, 0.1611], ["Ti", 0.7857, 0.8772, 0.4348], ["Ti", 0.1893, 0.6378, 0.2365], ["O", 0.7241, 0.3147, 0.4753], ["O", 0.0385, 0.0958, 0.6903], ["Ti", 0.5961, 0.7014, 0.8197], ["O", 0.1624, 0.8107, 0.2276], ["O", 0.9986, 0.6398, 0.2562], ["O", 0.5113, 0.233, 0.4182], ["O", 0.571, 0.7757, 0.175], ["O", 0.3889, 0.0228, 0.9393], ["Ti", 0.4106, 0.1023, 0.7938], ["O", 0.7515, 0.7505, 0.8965], ["Ti", 0.6632, 0.2021, 0.8453], ["Ti", 0.0689, 0.0236, 0.0202], ["O", 0.6232, 0.6317, 0.6615], ["O", 0.107, 0.0399, 0.3419], ["O", 0.0116, 0.3655, 0.4243], ["O", 0.4522, 0.6317, 0.056], ["Ti", 0.4839, 0.314, 0.0226], ["Ti", 0.3706, 0.5834, 0.4167], ["O", 0.1018, 0.3185, 0.1711], ["O", 0.1233, 0.8307, 0.6444], ["O", 0.0888, 0.5318, 0.61], ["O", 0.0402, 0.726, 0.0412], ["Ti", 0.2456, 0.3757, 0.1174], ["O", 0.4383, 0.2078, 0.6464], ["O", 0.7589, 0.7224, 0.3614], ["O", 0.7132, 0.9618, 0.039], ["O", 0.7535, 0.9567, 0.2922], ["O", 0.2963, 0.9096, 0.4213], ["O", 0.3495, 0.6587, 0.2646], ["O", 0.5369, 0.8242, 0.9349], ["Ti", 0.3614, 0.0774, 0.085], ["O", 0.325, 0.4328, 0.4911], ["Ti", 0.8831, 0.6854, 0.9643], ["Ti", 0.8396, 0.5961, 0.2775], ["O", 0.7991, 0.1153, 0.8136], ["O", 0.5263, 0.5606, 0.3589], ["O", 0.6584, 0.0997, 0.5886], ["Ti", 0.1473, 0.437, 0.4972], ["O", 0.0794, 0.3647, 0.8311], ["O", 0.9825, 0.7152, 0.8224], ["O", 0.5549, 0.4328, 0.1237], ["O", 0.4387, 0.6519, 0.8152], ["O", 0.5839, 0.0514, 0.7998], ["O", 0.3656, 0.4337, 0.9903], ["Ti", 0.16, 0.4704, 0.7498], ["Ti", 0.7113, 0.8663, 0.1611], ["Ti", 0.1348, 0.7556, 0.9182], ["O", 0.7026, 0.5828, 0.1777], ["O", 0.2893, 0.7541, 0.9807], ["O", 0.4852, 0.2363, 0.8742], ["O", 0.1072, 0.915, 0.9069], ["O", 0.6736, 0.3026, 0.7237], ["O", 0.8613, 0.4252, 0.1982], ["O", 0.7979, 0.4903, 0.6385], ["O", 0.896, 0.253, 0.6228], ["O", 0.0431, 0.1547, 0.934], ["O", 0.638, 0.5322, 0.8647], ["Ti", 0.3452, 0.5878, 0.9251], ["Ti", 0.4424, 0.8017, 0.0566], ["Sc", 0.2899, 0.8442, 0.582], ["Ti", 0.9946, 0.8059, 0.2032], ["O", 0.198, 0.0428, 0.1084], ["O", 0.8669, 0.7592, 0.5647], ["O", 0.1887, 0.5559, 0.3793], ["O", 0.9068, 0.1824, 0.275], ["O", 0.526, 0.4155, 0.6111], ["O", 0.6692, 0.2907, 0.9838], ["Ti", 0.9714, 0.3256, 0.2619], ["Ti", 0.5756, 0.9604, 0.6358], ["O", 0.1895, 0.3315, 0.6263], ["O", 0.8598, 0.5359, 0.9763], ["Ti", 0.5959, 0.2466, 0.5565], ["O", 0.1993, 0.5389, 0.1118], ["Ti", 0.1063, 0.2033, 0.7926], ["Ti", 0.5405, 0.5924, 0.199], ["O", 0.2574, 0.1554, 0.7939], ["O", 0.835, 0.52, 0.4177], ["O", 0.3298, 0.1135, 0.2814], ["O", 0.8398, 0.7609, 0.128]]}, "structure_after_r2scan": {"lattice_angstrom": [[11.355, -0.133, 0.192], [-0.133, 11.397, -0.283], [0.192, -0.283, 11.149]], "sites_fractional": [["O", 0.9492, 0.8591, 0.3485], ["Sc", 0.7288, 0.943, 0.8577], ["Ti", 0.9531, 0.0315, 0.3314], ["Ti", 0.9757, 0.8118, 0.6918], ["Ti", 0.8919, 0.0935, 0.6552], ["Ti", 0.6476, 0.4752, 0.7146], ["O", 0.6285, 0.8466, 0.7374], ["O", 0.4983, 0.191, 0.1368], ["O", 0.3587, 0.7043, 0.5301], ["O", 0.4115, 0.9687, 0.663], ["O", 0.3145, 0.2386, 0.0515], ["O", 0.3246, 0.4432, 0.7638], ["O", 0.6459, 0.8721, 0.5118], ["Ti", 0.2444, 0.9645, 0.2848], ["O", 0.1874, 0.5931, 0.8535], ["Ti", 0.8574, 0.3711, 0.5302], ["Sc", 0.7661, 0.6333, 0.5398], ["Ti", 0.3706, 0.3636, 0.6262], ["Sc", 0.7421, 0.4352, 0.0632], ["Ti", 0.4221, 0.2424, 0.2827], ["O", 0.9745, 0.9634, 0.1509], ["O", 0.8843, 0.9333, 0.7454], ["O", 0.3393, 0.3763, 0.2494], ["O", 0.8762, 0.0162, 0.4969], ["O", 0.3811, 0.9309, 0.1584], ["Ti", 0.7874, 0.8681, 0.4352], ["Ti", 0.1842, 0.6429, 0.2402], ["O", 0.7275, 0.3085, 0.4719], ["O", 0.0438, 0.1024, 0.6911], ["Ti", 0.5958, 0.7036, 0.8213], ["O", 0.156, 0.8144, 0.2247], ["O", 0.9942, 0.6416, 0.2544], ["O", 0.5034, 0.2505, 0.4157], ["O", 0.5752, 0.7722, 0.1755], ["O", 0.3875, 0.0307, 0.9315], ["Ti", 0.4079, 0.1097, 0.7872], ["O", 0.7495, 0.7523, 0.8925], ["Ti", 0.6617, 0.2069, 0.8353], ["Ti", 0.0728, 0.0145, 0.0253], ["O", 0.6314, 0.6303, 0.6625], ["O", 0.1045, 0.0422, 0.3455], ["O", 0.0145, 0.3638, 0.4215], ["O", 0.4491, 0.6259, 0.0611], ["Ti", 0.4812, 0.3156, 0.0219], ["Ti", 0.3623, 0.5972, 0.4116], ["O", 0.1026, 0.3157, 0.1703], ["O", 0.1258, 0.838, 0.6447], ["O", 0.0897, 0.5256, 0.617], ["O", 0.0365, 0.7172, 0.0383], ["Ti", 0.2469, 0.3778, 0.1206], ["O", 0.4322, 0.2153, 0.6447], ["O", 0.7665, 0.7091, 0.3735], ["O", 0.7195, 0.9651, 0.0372], ["O", 0.7541, 0.9436, 0.2949], ["O", 0.2916, 0.9169, 0.4182], ["O", 0.3366, 0.6806, 0.2703], ["O", 0.5299, 0.8212, 0.9456], ["Ti", 0.3616, 0.0792, 0.0819], ["O", 0.3254, 0.4507, 0.4896], ["Ti", 0.8782, 0.6861, 0.9579], ["Ti", 0.8437, 0.5832, 0.2825], ["O", 0.7968, 0.1214, 0.8005], ["O", 0.5136, 0.5678, 0.3452], ["O", 0.6345, 0.0987, 0.5747], ["Ti", 0.1506, 0.4386, 0.4944], ["O", 0.0797, 0.3544, 0.8337], ["O", 0.9854, 0.7141, 0.8203], ["O", 0.56, 0.4359, 0.1138], ["O", 0.4392, 0.6457, 0.8186], ["O", 0.5846, 0.0546, 0.7966], ["O", 0.3646, 0.4287, 0.9906], ["Ti", 0.1598, 0.4586, 0.7485], ["Ti", 0.7129, 0.8668, 0.1533], ["Ti", 0.1383, 0.7455, 0.9195], ["O", 0.7124, 0.5785, 0.1801], ["O", 0.2875, 0.7439, 0.9883], ["O", 0.4877, 0.2407, 0.8704], ["O", 0.1156, 0.9047, 0.9103], ["O", 0.6693, 0.3042, 0.7145], ["O", 0.8652, 0.4174, 0.1963], ["O", 0.8028, 0.4867, 0.6438], ["O", 0.8977, 0.2482, 0.6145], ["O", 0.0372, 0.1432, 0.9484], ["O", 0.6313, 0.5361, 0.863], ["Ti", 0.3445, 0.5811, 0.927], ["Ti", 0.4384, 0.7942, 0.0692], ["Sc", 0.2878, 0.856, 0.5787], ["Ti", 0.9923, 0.8033, 0.2005], ["O", 0.1997, 0.0429, 0.1103], ["O", 0.8757, 0.7645, 0.5712], ["O", 0.1841, 0.5604, 0.3797], ["O", 0.9097, 0.1758, 0.2775], ["O", 0.5272, 0.4178, 0.608], ["O", 0.6751, 0.2887, 0.9778], ["Ti", 0.971, 0.3193, 0.2611], ["Ti", 0.5739, 0.9592, 0.6385], ["O", 0.1946, 0.3344, 0.614], ["O", 0.8526, 0.5378, 0.9673], ["Ti", 0.592, 0.2472, 0.5512], ["O", 0.202, 0.5376, 0.1158], ["Ti", 0.1049, 0.1945, 0.8108], ["Ti", 0.5499, 0.5944, 0.1912], ["O", 0.2564, 0.1555, 0.7991], ["O", 0.8436, 0.5116, 0.4221], ["O", 0.3258, 0.1192, 0.2844], ["O", 0.8384, 0.7646, 0.1206]]}, "run_times": ["r²SCAN and HSE06 on the channel in our DFT code, 2 runs (3 to 12 atoms): 17 to 235 s each on 16 vCPUs (AMD EPYC, Intel Xeon).", "melt and quench of the film with PET-MAD, 16 runs (142 atoms): 2,357 to 2,629 s each on 4 vCPUs (AMD EPYC).", "relaxation of the sheet on the film with PET-MAD and D3, 16 runs (178 atoms): 310 to 706 s each on 4 vCPUs (AMD EPYC, Intel Xeon).", "r²SCAN+rVV10 relaxation of the stack in our DFT code, 16 runs (178 atoms): 113 to 426 s each on 16 vCPUs (AMD EPYC, Intel Xeon).", "melt, quench and vibrations of the glass with PET-MAD, on its energy's gradient, 6 runs (106 atoms): 3,785 to 3,989 s each on 4 vCPUs (AMD EPYC).", "r²SCAN relaxation of the glass in our DFT code, 6 runs (106 atoms): 157 to 917 s each on 16 vCPUs (AMD EPYC, Intel Xeon).", "levels of the glass in our DFT code, once with HSE06 and twice with dielectric-dependent PBE0, 6 runs (106 atoms): 268 to 999 s each on 16 vCPUs (AMD EPYC, Intel Xeon)."]}